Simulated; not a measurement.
{"material": "amorphous SiO₂/largely crystalline HfO₂ with an oxide layer of 50% Ca and 50% Mg", "family": "dipole layers between amorphous silica and largely crystalline hafnia", "design": {"dopant": "Mg", "codopant": "Ca", "share": 50}, "added_cations_1e14_per_cm2": {"Ca": 3.63, "Mg": 3.63}, "method": "Learned potentials made this structure. NEP89 quenched the two films, and PET-MAD relaxed them, and then, with every mass set to 25 u, melted the middle of the stack at 5000 K, held it at 3200 K for 4.5 ps, cooled it to 1400 K in 9 ps and then to 100 K, and relaxed it. r²SCAN at 500 eV (PAW, Γ point, dipole correction) then relaxed it for up to 12 steps, towards 0.12 eV/Å. Atoms tagged 0 stayed where the potentials put them, and those tagged 2 moved as one body. The undoped stacks' and crystalline oxides' values were calculated beforehand in the DFT code, with the same PAW files. A threshold shift is the vacuum step of a blank, which is the same stack with a layer of HfO₂, less this stack's.", "check_against_measurements": "This method missed its check: for six elements, differences between mean shifts were 0.32 V off, where 0.25 was allowed and predicting no change gives 0.44. That supports a large change's direction, and not its size. The other quantities are unchecked. No measured shift was compared for Ca.", "limits": "There is no silicon channel, gate metal or fixed charge, and the layer was put at the interface by hand. The potentials have no explicit long-range electrostatics. PET-MAD's energies favour large dipoles more than r²SCAN's do, so it probably exaggerates differences between layers. The slab's free faces can set its gap. The melt's height is fixed by an assumed volume for each oxide, which the added thickness mostly repeats.", "note": "This is one small glass. Its step scatters from glass to glass by 0.6 to 1.2 V, depending on the layer, so only the mean of many is a prediction. A state's shares are as the DFT code divides it among the atoms, and another division would give other shares.", "zero_of_the_shifts": "The blank only adds HfO₂ to HfO₂, which should shift nothing, yet its vacuum step lies 0.26 ± 0.05 V from that of the stack with no layer, for an unknown cause. So the zero of these shifts is unsure by about that much, and those from the blank were mostly more negative than the measured ones.", "threshold_shift_of_all_cells_V": {"mean": -0.598, "standard_error": 0.076, "cells": 128, "mean_from_the_stack_with_no_layer": -0.333}, "r2SCAN": {"vacuum_step_hafnia_less_silica_eV": -2.05, "slab_gap_eV": 3.316, "highest_filled_state_shares": {"Si": 0.04, "O": 0.94, "Hf": 0.0, "Mg": 0.01, "Ca": 0.0}, "lowest_empty_state_shares": {"Si": 0.0, "O": 0.42, "Hf": 0.45, "Mg": 0.06, "Ca": 0.05}, "threshold_shift_V": 0.645, "largest_force_left_eV_per_angstrom": 1.923, "dopants": {"Ca": {"effective_coordination_number": 4.74, "oxygen_bond_angstrom": 2.299, "share_of_its_oxygens_on_Si": 0.57, "share_of_its_oxygens_on_Hf": 0.86}, "Mg": {"effective_coordination_number": 3.81, "oxygen_bond_angstrom": 1.971, "share_of_its_oxygens_on_Si": 0.43, "share_of_its_oxygens_on_Hf": 0.57}}, "Si_O_Si_bridges": 39, "oxygens_on_one_Si": 19, "O_O_bonds": 0}, "structure_from_the_learned_potentials": {"cell_angstrom": [10.5, 10.5, 28.0], "elements": "Si O Si O O Si Si O Si O O O O Si O Si O O O O Si O Si O O Si Si Si O O O O Si O O Si O O O Si O O O Si O Si O O O O O O O Si Si O O O O O O O Si Si Si O Si O O Si O O O Hf O O O Hf Hf O Hf O O O O O O O O O O Hf O O O Hf O O O Hf O O O O O Hf O O O Hf O Hf O Hf Hf O Hf O O O O O Hf Hf O Hf Hf O O O Hf O Hf Hf O O Hf O O O Hf O Hf Hf Mg Ca Mg O O Ca O O O Ca Ca O Mg O Mg O", "tags": "0000110001101111111110100001111010101101010011010100110011100000000011001221112122121221222111111121221122212212212212111222111122122112212221111111111111111111", "positions_angstrom": [[4.75, 7.036, 8.5], [2.42, 5.132, 5.755], [0.911, 1.338, 6.02], [9.968, 1.146, 5.25], [8.05, 3.364, 11.945], [7.389, 5.706, 9.16], [4.015, 5.354, 6.132], [6.361, 6.863, 8.71], [9.177, 10.267, 5.684], [10.082, 8.244, 9.39], [5.428, 2.867, 11.575], [8.077, 5.046, 7.853], [5.989, 0.273, 11.648], [4.896, 1.376, 11.169], [6.654, 4.542, 9.999], [9.27, 8.914, 15.335], [2.707, 4.767, 10.394], [9.112, 0.042, 15.235], [4.638, 1.163, 9.555], [2.125, 8.643, 9.426], [1.476, 4.668, 9.283], [4.184, 5.686, 7.741], [2.994, 8.014, 10.62], [8.884, 2.545, 7.965], [4.571, 6.675, 5.344], [6.017, 2.934, 6.107], [1.333, 4.062, 6.348], [6.622, 3.976, 11.511], [1.363, 10.06, 12.429], [5.759, 1.428, 14.654], [3.67, 9.205, 11.399], [9.097, 10.41, 7.324], [2.979, 10.183, 12.486], [2.568, 8.235, 5.363], [1.45, 4.592, 12.707], [8.727, 3.839, 6.992], [7.683, 9.044, 10.381], [7.156, 1.01, 9.521], [7.56, 3.459, 5.903], [8.938, 8.014, 10.463], [10.188, 4.301, 6.355], [3.767, 5.646, 12.843], [1.618, 2.688, 5.514], [0.97, 7.788, 8.716], [1.232, 6.218, 8.847], [7.454, 0.099, 10.87], [4.386, 8.223, 7.44], [8.504, 0.454, 12.026], [6.209, 0.022, 7.359], [9.905, 0.804, 9.746], [0.701, 8.116, 7.181], [10.209, 9.089, 5.163], [0.205, 4.16, 10.149], [2.524, 5.434, 11.878], [6.171, 10.5, 5.729], [0.667, 1.459, 7.619], [8.357, 6.47, 10.255], [2.041, 7.076, 11.629], [4.161, 7.129, 9.984], [5.818, 1.536, 5.268], [7.659, 10.104, 5.153], [1.819, 3.884, 7.87], [4.148, 8.184, 5.818], [5.887, 1.155, 8.469], [1.2, 8.951, 5.877], [4.926, 4.071, 5.715], [9.696, 1.158, 8.209], [5.078, 9.391, 5.228], [9.519, 8.024, 11.952], [5.439, 2.839, 15.394], [1.77, 10.483, 5.889], [5.759, 2.565, 7.678], [1.117, 4.756, 15.855], [4.298, 2.462, 22.422], [0.297, 9.466, 20.834], [6.588, 4.064, 19.126], [6.675, 0.694, 19.016], [5.154, 5.364, 14.195], [6.963, 7.712, 21.32], [0.042, 8.049, 14.792], [4.3, 5.961, 22.421], [3.154, 0.713, 22.844], [3.929, 9.335, 16.98], [5.596, 7.71, 22.792], [6.333, 5.211, 12.552], [0.299, 5.964, 20.834], [5.548, 9.465, 20.836], [6.099, 5.756, 17.266], [0.344, 4.212, 22.789], [8.073, 2.462, 21.031], [8.076, 5.962, 21.029], [4.643, 10.313, 15.351], [4.173, 7.764, 19.063], [6.534, 3.986, 14.978], [1.318, 4.143, 19.143], [5.366, 9.416, 18.621], [4.059, 0.714, 18.717], [9.404, 0.791, 18.309], [8.404, 4.212, 22.842], [7.627, 4.159, 17.195], [5.545, 2.463, 20.835], [3.156, 7.713, 22.843], [3.254, 1.086, 15.811], [9.178, 3.774, 18.292], [0.294, 2.461, 20.831], [9.549, 2.461, 22.419], [3.153, 4.213, 22.847], [6.802, 7.965, 18.694], [5.595, 4.211, 22.791], [9.552, 9.461, 22.422], [3.518, 1.176, 12.06], [9.548, 5.961, 22.419], [0.347, 0.713, 22.791], [4.853, 5.821, 18.763], [1.712, 4.212, 21.318], [2.826, 9.463, 21.032], [2.384, 0.403, 17.595], [5.548, 5.962, 20.834], [5.774, 2.606, 16.966], [9.483, 5.357, 13.445], [8.879, 8.731, 16.946], [8.406, 0.714, 22.846], [4.3, 9.462, 22.421], [6.962, 0.712, 21.321], [1.417, 2.295, 17.174], [7.14, 7.423, 16.55], [10.02, 4.032, 12.067], [4.056, 3.697, 15.101], [2.823, 2.463, 21.033], [2.826, 5.961, 21.032], [5.232, 2.367, 18.857], [5.596, 0.714, 22.793], [1.712, 0.712, 21.317], [2.225, 4.282, 17.424], [1.407, 0.848, 19.296], [8.074, 9.463, 21.038], [1.714, 7.712, 21.318], [3.209, 6.022, 17.453], [8.405, 7.71, 22.846], [0.346, 7.714, 22.79], [6.962, 4.212, 21.318], [10.463, 2.327, 12.953], [8.008, 0.59, 16.974], [0.058, 2.448, 18.761], [0.647, 8.253, 12.9], [1.763, 2.987, 14.446], [10.388, 0.745, 11.586], [7.946, 8.19, 14.735], [6.345, 9.783, 16.656], [8.226, 1.796, 13.81], [3.591, 9.614, 13.867], [3.964, 3.922, 18.638], [8.196, 2.374, 16.221], [7.898, 6.828, 12.993], [10.008, 9.21, 18.798], [5.746, 7.008, 15.003], [2.818, 7.869, 17.582], [8.483, 5.885, 16.377], [10.161, 5.891, 15.213], [1.41, 9.151, 17.695]]}, "structure_after_r2SCAN": {"cell_angstrom": [10.5, 10.5, 28.0], "elements": "Si O Si O O Si Si O Si O O O O Si O Si O O O O Si O Si O O Si Si Si O O O O Si O O Si O O O Si O O O Si O Si O O O O O O O Si Si O O O O O O O Si Si Si O Si O O Si O O O Hf O O O Hf Hf O Hf O O O O O O O O O O Hf O O O Hf O O O Hf O O O O O Hf O O O Hf O Hf O Hf Hf O Hf O O O O O Hf Hf O Hf Hf O O O Hf O Hf Hf O O Hf O O O Hf O Hf Hf Mg Ca Mg O O Ca O O O Ca Ca O Mg O Mg O", "tags": "0000110001101111111110100001111010101101010011010100110011100000000011001221112122121221222111111121221122212212212212111222111122122112212221111111111111111111", "positions_angstrom": [[4.75, 7.036, 8.5], [2.42, 5.132, 5.755], [0.911, 1.338, 6.02], [9.968, 1.146, 5.25], [7.933, 3.271, 11.764], [7.336, 5.664, 9.145], [4.015, 5.354, 6.132], [6.361, 6.863, 8.71], [9.177, 10.267, 5.684], [10.026, 8.146, 9.315], [5.319, 2.786, 11.519], [8.077, 5.046, 7.853], [5.909, 0.167, 11.576], [4.825, 1.292, 11.114], [6.513, 4.545, 9.964], [9.313, 8.643, 15.236], [2.703, 4.696, 10.415], [9.136, -0.236, 15.188], [4.592, 1.1, 9.501], [2.066, 8.645, 9.518], [1.504, 4.679, 9.261], [4.184, 5.686, 7.741], [2.99, 7.956, 10.638], [8.884, 2.545, 7.965], [4.571, 6.675, 5.344], [6.017, 2.934, 6.107], [1.333, 4.062, 6.348], [6.486, 3.918, 11.461], [1.289, 9.981, 12.338], [6.065, 0.937, 14.398], [3.675, 9.133, 11.435], [9.097, 10.41, 7.324], [2.892, 10.119, 12.45], [2.568, 8.235, 5.363], [1.256, 4.582, 12.586], [8.727, 3.839, 6.992], [7.622, 8.977, 10.289], [7.134, 1.006, 9.526], [7.56, 3.459, 5.903], [8.891, 7.962, 10.397], [10.188, 4.301, 6.355], [3.637, 5.285, 13.026], [1.618, 2.688, 5.514], [0.97, 7.788, 8.716], [1.356, 6.245, 8.845], [7.39, 0.019, 10.821], [4.386, 8.223, 7.44], [8.436, 0.324, 11.98], [6.209, 0.022, 7.359], [9.881, 0.77, 9.729], [0.701, 8.116, 7.181], [10.209, 9.089, 5.163], [0.153, 4.212, 10.006], [2.492, 5.328, 11.912], [6.171, 10.5, 5.729], [0.667, 1.459, 7.619], [8.308, 6.4, 10.258], [2.115, 6.992, 11.683], [4.156, 7.103, 9.979], [5.818, 1.536, 5.268], [7.659, 10.104, 5.153], [1.819, 3.884, 7.87], [4.148, 8.184, 5.818], [5.887, 1.155, 8.469], [1.2, 8.951, 5.877], [4.926, 4.071, 5.715], [9.696, 1.158, 8.209], [5.078, 9.391, 5.228], [9.477, 7.999, 11.875], [5.268, 2.201, 15.256], [1.77, 10.483, 5.889], [5.759, 2.565, 7.678], [1.127, 4.548, 15.555], [4.403, 2.114, 22.01], [0.403, 9.117, 20.422], [6.7, 3.787, 18.757], [6.758, 0.341, 18.708], [5.135, 5.1, 14.334], [7.069, 7.363, 20.908], [0.076, 7.804, 14.631], [4.405, 5.612, 22.009], [3.26, 0.364, 22.432], [4.054, 9.087, 16.626], [5.702, 7.362, 22.38], [6.198, 5.095, 12.561], [0.405, 5.616, 20.422], [5.653, 9.116, 20.424], [6.061, 5.319, 16.662], [0.45, 3.863, 22.377], [8.179, 2.113, 20.619], [8.181, 5.614, 20.617], [5.038, 9.8, 15.03], [4.069, 7.492, 18.672], [6.286, 3.433, 14.647], [1.564, 3.77, 18.687], [5.384, 9.117, 18.3], [4.145, 0.38, 18.485], [9.419, 0.652, 17.998], [8.509, 3.864, 22.43], [7.772, 3.864, 16.897], [5.65, 2.115, 20.423], [3.261, 7.364, 22.431], [4.182, 1.028, 15.829], [9.316, 3.557, 18.056], [0.4, 2.112, 20.419], [9.654, 2.112, 22.006], [3.258, 3.864, 22.435], [6.61, 7.349, 18.36], [5.7, 3.863, 22.379], [9.657, 9.113, 22.01], [3.451, 1.105, 12.03], [9.654, 5.612, 22.007], [0.453, 0.365, 22.379], [4.99, 5.65, 18.332], [1.818, 3.864, 20.906], [2.931, 9.115, 20.62], [2.574, 0.192, 17.175], [5.653, 5.613, 20.422], [6.147, 2.097, 16.723], [9.308, 5.289, 13.196], [8.992, 8.231, 16.808], [8.511, 0.366, 22.434], [4.405, 9.114, 22.009], [7.068, 0.364, 20.908], [1.596, 1.972, 16.637], [7.206, 7.097, 16.279], [9.876, 3.979, 11.852], [3.964, 3.347, 15.211], [2.928, 2.115, 20.621], [2.932, 5.613, 20.62], [5.265, 2.092, 18.505], [5.701, 0.365, 22.381], [1.817, 0.363, 20.905], [2.463, 4.01, 16.889], [1.51, 0.493, 18.824], [8.18, 9.114, 20.626], [1.82, 7.364, 20.906], [3.402, 5.78, 16.879], [8.511, 7.361, 22.434], [0.452, 7.365, 22.378], [7.067, 3.864, 20.906], [10.374, 2.282, 12.746], [7.969, 0.552, 16.729], [0.224, 2.235, 18.316], [0.626, 8.142, 12.791], [1.62, 2.888, 14.076], [10.313, 0.639, 11.548], [7.976, 7.999, 14.558], [6.524, 9.406, 16.482], [8.125, 1.788, 13.634], [3.391, 9.578, 13.881], [4.142, 3.7, 18.238], [8.486, 2.268, 15.87], [7.721, 6.773, 12.765], [10.299, 9.172, 18.327], [5.679, 6.984, 14.772], [2.867, 7.609, 17.039], [8.521, 5.561, 16.053], [10.173, 5.712, 14.909], [1.55, 9.014, 17.04]]}, "run_times": ["melt and quench of 2 cells with the learned potential PET-MAD, 64 runs (160 atoms): 2,110 to 10,808 s each on 4 vCPUs (AMD EPYC, Intel Xeon).", "r²SCAN relaxation, 128 runs (160 atoms): 82 to 822 s each on 16 vCPUs (AMD EPYC, Intel Xeon).", "HSE06 single point, 4 runs (160 atoms): 378 to 899 s each on 16 vCPUs (AMD EPYC, Intel Xeon)."]}